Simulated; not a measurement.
{"formula": "CmPtP", "space_group": "P-6m2", "property": "relaxed structure and formation energy", "method": {"name": "r²SCAN", "program": "dft", "known_error": "On compounds of Pa to Cm in our tests, with or without rVV10, it missed over 50 measured formation enthalpies by 0.07 to 0.08 eV per atom and 147 volumes by 2.2% on average."}, "notes": ["DFT took every step of the relaxation. No distortion of lower symmetry was looked for, except any that an order of spins or orbitals brings, so the crystal may be unstable against one.", "The values with spin–orbit coupling rest on a further run, with no atom moved and the spins started along c. All the others leave it out. With Pa to Cm we haven't tested the coupling's effect on the formation energy against measurement, and it can differ much between functionals and between programs.", "The hull is built from a list of measured and predicted phases of these elements, in the same method. Most of those were relaxed by a learned potential and then loosely by DFT, which in a few left the potential's cell as it was.", "In our tests the cohesive energies of 22 transition metals missed by 0.4 eV per atom on average, and a compound carries its elements' errors in proportion.", "In our tests the cohesive energies of Th to Cm missed by up to 1 eV per atom.", "The density takes Cm's mass number as 247.", "The states at the Fermi level are averaged over about 0.1 eV.", "Nearly all the compounds of Cm from which the hull is built are copies of like elements' compounds, so a missing competing phase is likelier than usual.", "Curium has no stable isotope, so this crystal is radioactive.", "r²SCAN can choose the wrong magnetic order in a metal."], "caution": "Some of these results are doubtful; see the notes after them.", "values": {"formation_energy_eV_per_atom": -1.394, "energy_above_hull_meV_per_atom": 0, "cohesive_energy_eV_per_atom": 5.68, "band_gap_eV": 0.0, "states_at_fermi_level_per_eV_per_atom": 0.26, "unenhanced_sommerfeld_coefficient_mJ_per_K2_per_mol_of_atoms": 0.6, "density_g_per_cm3": 13.2, "volume_Å3_per_atom": 19.83, "magnetic_order": "ferromagnetic", "kind_of_order_is_decided_in_this_method": true, "net_moment_μB_per_formula_unit": 7.17, "formation_energy_with_spin_orbit_eV_per_atom": -1.368, "band_gap_with_spin_orbit_eV": 0.0, "states_at_fermi_level_with_spin_orbit_per_eV_per_atom": 0.29, "dimensions_of_bonding": 3, "is_polar": false, "nearest_neighbours_Å": {"Pt–P": 2.4, "Cm–Pt": 3.12}, "neighbours": {"Cm": "6 Pt at 3.12 Å and 6 P at 3.12 Å [CmP₆ trigonal prism]", "Pt": "3 P at 2.40 Å and 6 Cm at 3.12 Å [PtP₃ trigonal plane]", "P": "3 Pt at 2.40 Å and 6 Cm at 3.12 Å"}, "shortest_distances_of_other_pairs_Å": {"Cm–Cm": 3.99, "Pt–Pt": 3.99}, "lowest_mixture_of_other_formulas": [{"formula": "CmPt3P", "space_group": "I4mm", "share_of_atoms": 0.556, "formation_energy_eV_per_atom": -1.041, "structure_is_by_analogy": true}, {"formula": "CmP", "space_group": "Fm-3m", "share_of_atoms": 0.444, "formation_energy_eV_per_atom": -1.671, "structure_is_by_analogy": true}], "energy_above_that_mixture_meV_per_atom": -73}, "structure": {"cell": {"a": 4.15, "c": 3.988}, "sites": [["Cm", "1a", 0, 0, 0], ["Pt", "1d", "1/3", "2/3", 0.5], ["P", "1f", "2/3", "1/3", 0.5]], "relaxed_in": "r²SCAN", "before_relaxation": {"source": "a guess, made by putting other elements into another crystal's structure, with its cell estimated from like compounds, by learned potentials and a fit to DFT's volumes", "space_group": "P-6m2", "cell": {"a": 4.082, "c": 4.125}, "sites": [["Cm", "1a", 0, 0, 0], ["Pt", "1d", "1/3", "2/3", 0.5], ["P", "1f", "2/3", "1/3", 0.5]]}}, "notes_on_the_results": {"notes": ["Through its 6 P, Cm shares faces with 2 Cm, edges with 6 Cm and 6 Pt, and corners with 12 Cm (Cm–P–Cm 135°) and 6 Pt. Through its 3 P, Pt shares edges with 6 Cm, and corners with 6 Cm and 6 Pt (Pt–P–Pt 120°).", "The formation energy is relative to antiferromagnetic distorted double hcp Cm, fcc Pt and black P (measured enthalpies usually start from red P or else from white P, which lies higher).", "Another structure of this formula, one built by analogy with a form of SmPtAs, in space group P6_3/mmc, lies 1 meV per atom above the crystal, which counts as a tie, and has nearly the same volume.", "The relaxed crystal is itself among the listed phases, one built by analogy with a form of SmPtP."]}, "run_times": {"relaxation_and_ground_state": ["r²SCAN single point, 11 runs (spin-polarised): from 14 s (6 atoms, 405 k-points, light settings) to 1.9 min (6 atoms, 768 k-points) on 4 vCPUs (Intel Xeon), summing to 5.5 min.", "r²SCAN single point, 4 runs (12 atoms, spin-polarised): from 29 s (324 k-points, light settings) to 2.9 min (1,088 k-points) on 16 vCPUs (Intel Xeon), summing to 4.8 min.", "r²SCAN relaxation (3 atoms, 9×9×9 k-mesh, spin-polarised, 5 steps): 74 s on 4 vCPUs (Intel Xeon).", "r²SCAN relaxation, 2 runs (spin-polarised): 37 s (3 atoms, 4,352 k-points, 5 steps) and 51 s (6 atoms, 768 k-points, 4 steps) on 16 vCPUs (AMD EPYC).", "r²SCAN single point with band energies (3 atoms, 4,352 k-points, bands at 288 k-points, spin-polarised): 1.8 min on 4 vCPUs (Intel Xeon).", "r²SCAN single point with density of states (3 atoms, 2,940 k-points, spin-polarised): 74 s on 4 vCPUs (Intel Xeon).", "r²SCAN+SOC single point with density of states (3 atoms, 2,940 k-points): 2.8 min on 16 vCPUs (Intel Xeon).", "Together these used 3.0 vCPU-hours."]}}